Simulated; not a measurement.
{"material": "amorphous HfAl₂O₅", "defect": "In in place of Al", "method": "These results are calculated by density functional theory, in the hybrid HSE06 unless a key names another functional. The film is modelled by 6 periodic cells, with no surface, which were chosen from 8 for a low energy and a wide gap. First the learned potential PET-MAD-S 1.6 quenched them from the melt at about 70 K/ps, with springs to keep hot anions from pairing. r²SCAN then aged each by keeping whichever of over 100 local disturbances lowered it, and r²SCAN+rVV10 relaxed it to zero stress. Plain r²SCAN then relaxed its atoms once more. Each site is a random Al atom of a cell. The film only relaxes about the defect, and isn't melted or annealed with it, so an impurity that was there during growth may be bonded otherwise. Our plane-wave PAW DFT code relaxed each charge at fixed volume and spin, first in r²SCAN (500 eV) from distorted starts and from the neighbouring charges' structures, and then in HSE06 (450 eV) from the best of those, at the k-point (¼, ¼, ¼), with Γ too for the band edges. Spin–orbit coupling and zero-point motion are left out. Charged cells have Kumagai and Oba's correction, and vertical levels that of Gake et al., both in our own code, with the film's dielectric constants from perturbation theory in r²SCAN, at Γ in one to three of its cells.", "known_error": "In our tests, mostly on vacancies, H and main-group guests in oxides and nitrides, a site's thermodynamic level in HSE06 moved by 0.05 eV in VASP at the same structures (root mean square), by 0.2 in a cell four times as large, and by 0.2 with 60% more starts, which moved a mean of six sites by 0.1. Most hardly moved, and a few by 1 eV or more. Those starts moved HSE06's vertical levels by 0.4 eV, and formation energies in both HSE06 and r²SCAN by 0.2, apart from two sites in Si₃N₄. Where we compared them, HSE06's gaps of such cells lay from about 1.5 eV under measured ones (SiO₂ and AlN) to about 1 over (Nb₂O₅), so whether a level near an edge is in a real film's gap isn't settled.", "check_against_measurements": "In HSE06, eleven vertical levels in amorphous oxides were 0.9 eV from measured absorption, photoemission and detrapping energies (root mean square), which misses our bar of 0.6, though an absorption also has the attraction that these leave out. The error in a change was 1.2 eV, against 2.1 for predicting none. HSE06's thermodynamic levels in two silicate glasses failed against redox potentials in melts: under 80% of pairs were in order, and changes were worse than predicting none. A melt compensates each charge and these cells don't, and the errors follow the defect's charge, by about 1 eV for each unit.", "definitions": "A level is the Fermi level at which two relaxed charges are equal in energy, whatever barrier lies between them. A vertical level keeps the atoms of its first charge, and has no attraction between electron and hole. Each method's edges are its own highest filled and lowest empty levels of the same cell with nothing added. They can be tail states, and they and the film's own traps can lie on the miscoordinated atoms that a fast quench leaves. U is the level at which a charge gains an electron less that at which it loses one. It is given only at sites where every carrier is on or beside the defect, and the spin on the In changes in both steps with no bond between anions made or broken, so its mean needn't be the difference of the mean levels. A carrier counts as spread if under about half of it lies in a sphere of 15 atoms' volume. So small a cell can't hold a shallow, hydrogen-like state. A state with no unpaired electron is spin-restricted. Each method has its own state of each charge, which is the lowest that it found, except that one with a spread carrier has to be 0.7 eV lower to count, and one with a carrier trapped elsewhere 0.5 eV. Charges that weren't tried can be lower, as the film itself can trap further carriers. A bond is any contact within 0.45 Å of the covalent radii's sum that no third atom bridges at over 80°. Formation energies have the Fermi level at the method's own valence edge, and exchange atoms with tetragonal In and fcc Al. They leave out what the glass itself gained, where undoing the defect shows a gain. If the In held all the change, its formal valence would be the charge plus 3. An atom's spin or share is that in its Voronoi cell.", "charges_tried": ["+1", "0", "−1", "−2"], "site": "1 of 6", "place_angstrom": [3.55, 9.8, 3.42], "bonds_of_the_Al_that_was_there_in_r2scan": "O at 1.75, O at 1.81, O at 1.85, O at 1.86, O at 1.88 Å", "the_host_cells_atoms_by_number_of_bonds_in_r2scan": {"Al": {"4": 7, "5": 19, "6": 2}, "Hf": {"5": 1, "6": 4, "7": 8, "8": 1}, "O": {"2": 2, "3": 48, "4": 20}}, "structure_before_relaxing_made_from_the_r2scan_host": {"lattice_angstrom": [[10.701, 0.429, -0.087], [0.432, 10.55, 0.058], [-0.091, 0.06, 11.03]], "positions_angstrom": {"Al1": [8.18, 1.33, 3.96], "Al2": [1.84, 8.14, 5.42], "Al3": [6.03, 7.65, 1.26], "Al4": [7.5, 6.1, 3.25], "Al5": [4.05, 1.26, 1.24], "Al6": [1.04, 1.0, 4.58], "Al7": [5.02, 3.07, 10.17], "Al8": [5.67, 1.06, 7.17], "Al9": [3.54, 5.79, 11.49], "Al10": [9.41, 4.62, 0.32], "Al11": [4.93, 4.91, 3.36], "Al12": [7.87, 7.43, 9.69], "Al13": [9.04, 1.75, 6.68], "Al14": [6.92, 3.25, 7.72], "Al15": [5.75, 8.58, 8.24], "Al16": [3.57, 0.97, 8.9], "Al17": [7.53, 7.32, 6.59], "Al18": [1.52, 2.68, 6.97], "Al19": [4.56, 9.72, 5.93], "Al20": [8.38, 9.15, 2.15], "Al21": [6.75, 5.09, 10.49], "Al22": [5.56, 7.41, 4.66], "Al23": [1.27, 4.99, 5.55], "Al24": [7.17, 3.0, 2.05], "Al25": [10.53, 2.21, 2.16], "Al26": [9.54, 9.46, 4.95], "Al27": [5.02, 1.67, 4.08], "Hf28": [1.59, 10.29, 7.63], "Hf29": [3.28, 8.94, -0.15], "Hf30": [6.68, 10.73, 10.71], "Hf31": [8.6, 4.65, 5.59], "Hf32": [10.26, 10.85, 10.45], "Hf33": [10.01, 4.77, 8.39], "Hf34": [0.98, 8.99, 2.26], "Hf35": [10.34, 6.63, 2.71], "Hf36": [1.98, 3.88, 2.41], "Hf37": [4.54, 4.37, 6.23], "Hf38": [2.85, 7.07, 8.22], "Hf39": [10.35, 7.93, 7.48], "Hf40": [1.39, 2.87, 10.62], "Hf41": [0.49, 6.99, 10.68], "O42": [7.77, 4.12, 0.75], "O43": [2.21, -0.12, 9.38], "O44": [5.91, 6.91, 2.87], "O45": [2.28, 8.47, 3.8], "O46": [3.92, 5.57, 7.66], "O47": [8.78, 2.19, 2.43], "O48": [4.36, 7.45, 0.81], "O49": [1.09, 3.23, 8.57], "O50": [11.25, 6.41, 8.71], "O51": [6.91, 9.18, 9.52], "O52": [6.84, 9.27, 1.28], "O53": [7.34, 1.5, 7.35], "O54": [7.25, 6.62, 4.98], "O55": [9.96, 6.26, 0.68], "O56": [0.4, 1.39, 6.24], "O57": [4.9, 4.82, 10.82], "O58": [1.22, 8.4, 8.51], "O59": [2.63, 2.28, 1.32], "O60": [0.47, 9.01, 6.15], "O61": [5.11, 2.75, 7.21], "O62": [5.61, 2.14, 0.77], "O63": [2.95, 10.68, 4.95], "O64": [8.56, 2.8, 5.08], "O65": [6.7, 4.52, 6.45], "O66": [4.15, 0.7, 2.89], "O67": [4.6, 5.9, 4.83], "O68": [1.1, 2.42, 3.57], "O69": [1.18, 7.02, 1.69], "O70": [2.02, 4.62, 0.33], "O71": [8.42, 10.05, 3.61], "O72": [3.07, 8.68, 6.64], "O73": [6.48, 3.74, 9.33], "O74": [4.26, 8.16, 9.1], "O75": [5.04, 10.22, 7.71], "O76": [9.79, 9.53, 1.17], "O77": [8.03, 0.95, 10.65], "O78": [5.19, 0.65, 5.5], "O79": [3.66, 5.06, 2.17], "O80": [6.91, 6.78, 0.01], "O81": [4.58, 10.53, 11.15], "O82": [8.78, 3.42, 7.53], "O83": [1.17, 5.21, 3.82], "O84": [10.11, 3.74, 10.13], "O85": [3.32, 2.5, 9.88], "O86": [9.06, 6.25, 7.04], "O87": [5.36, 1.34, 9.22], "O88": [10.69, 4.52, 6.23], "O89": [0.11, 0.19, 3.27], "O90": [10.96, 1.52, 0.46], "O91": [6.58, 1.87, 3.36], "O92": [1.4, 6.61, 6.29], "O93": [8.47, 5.59, 9.7], "O94": [8.94, 0.54, 5.42], "O95": [8.76, 8.59, 6.32], "O96": [2.52, 6.86, 10.29], "O97": [2.85, 9.69, 1.76], "O98": [2.57, 1.3, 7.43], "O99": [10.47, 8.35, 3.78], "O100": [6.9, 7.16, 8.23], "O101": [4.43, 3.36, 4.22], "O102": [6.62, 4.52, 2.99], "O103": [9.51, 8.24, 9.44], "O104": [2.5, 3.84, 6.05], "O105": [8.4, 7.4, 2.43], "O106": [5.84, 8.25, 6.37], "O107": [10.1, 0.73, 8.36], "O108": [1.08, 8.97, 11.05], "O109": [10.76, 3.94, 1.51], "O110": [9.09, 5.32, 3.73], "O111": [4.79, 8.92, 4.29], "In112": [3.55, 9.8, 3.42]}}, "gap_in_hse06_ev": 5.98, "gap_in_r2scan_ev": 4.72, "levels": [{"charges": "+1/0", "above_valence_edge_in_hse06_ev": 1.07, "below_conduction_edge_in_hse06_ev": 4.91, "above_valence_edge_in_r2scan_ev": 0.34, "notes_on_hse06": ["Here the spin changes on the atoms beside the In, and hardly on the In itself."]}, {"charges": "0/−1", "above_valence_edge_in_hse06_ev": 5.66, "below_conduction_edge_in_hse06_ev": 0.32, "above_valence_edge_in_r2scan_ev": 4.8}, {"charges": "−1/−2", "above_valence_edge_in_hse06_ev": 4.55, "below_conduction_edge_in_hse06_ev": 1.43, "above_valence_edge_in_r2scan_ev": 3.64}, {"charges": "0/−2", "above_valence_edge_in_hse06_ev": 5.1, "below_conduction_edge_in_hse06_ev": 0.88, "above_valence_edge_in_r2scan_ev": 4.22}], "vertical_levels": [{"from_charge": "+1", "to_charge": "0", "above_valence_edge_in_hse06_ev": 2.87, "below_conduction_edge_in_hse06_ev": 3.11}, {"from_charge": "0", "to_charge": "+1", "above_valence_edge_in_hse06_ev": -0.05, "below_conduction_edge_in_hse06_ev": 6.03, "notes_on_hse06": ["Here it lies within the valence band."]}, {"from_charge": "−1", "to_charge": "0", "above_valence_edge_in_hse06_ev": 3.15, "below_conduction_edge_in_hse06_ev": 2.83}, {"from_charge": "−1", "to_charge": "−2", "above_valence_edge_in_hse06_ev": 6.2, "below_conduction_edge_in_hse06_ev": -0.22, "notes_on_hse06": ["Here it lies within the conduction band."]}, {"from_charge": "−2", "to_charge": "−1", "above_valence_edge_in_hse06_ev": 2.01, "below_conduction_edge_in_hse06_ev": 3.97}], "u_by_charge_in_hse06_ev": {"−1": -1.11}, "gained_by_the_glass_itself_in_hse06_ev": 0.4, "gained_by_the_glass_itself_in_r2scan_ev": 0.42, "states_in_hse06": [{"charge": "+1", "unpaired_electrons": 1, "carriers": "on or beside the defect", "lowest_of_the_charges_tried_at_fermi_levels": "below 1.07 eV", "formation_energy_in_r2scan_ev": 4.23, "correction_included_in_hse06_ev": 0.2, "bonds_of_the_added_In": "O at 2.04, O at 2.06, O at 2.09, O at 2.14, O at 2.18, O at 2.51 Å", "atoms_with_most_spin": [{"atom": "O63", "spin": 0.58, "from_the_added_atom_angstrom": 2.5, "bonds": "Al at 1.78, Al at 1.88, In at 2.51 Å"}, {"atom": "O45", "spin": 0.37, "from_the_added_atom_angstrom": 2.2, "bonds": "Al at 1.73, In at 2.18, Hf at 2.22 Å"}], "other_minima": [{"uncorrected_energy_over_this_in_hse06_ev": 0.13, "unpaired_electrons": 1, "carriers": "some trapped elsewhere in the film"}], "unpaired_electrons_tried_in_either_method": [1], "starts": {"HSE06": 3, "r²SCAN": 13}, "largest_force_ev_per_angstrom": 0.03, "relaxed_positions_of_atoms_that_moved_over_0.15_angstrom": {"Al4": [7.4, 6.27, 3.36], "Al5": [3.98, 1.3, 1.1], "Al8": [5.45, 1.12, 7.09], "Al9": [3.42, 5.58, 11.28], "Al11": [4.86, 4.88, 3.1], "Al13": [8.9, 1.47, 7.05], "Al15": [5.86, 8.77, 8.38], "Al16": [3.49, 0.96, 9.22], "Al17": [7.79, 7.25, 6.6], "Al18": [1.96, 2.52, 7.02], "Al19": [4.38, 9.96, 5.76], "Al20": [8.35, 9.26, 2.25], "Al22": [5.29, 7.1, 4.97], "Al24": [7.39, 3.19, 2.27], "Al26": [9.62, 9.57, 5.03], "Al27": [4.92, 1.74, 3.77], "Hf29": [3.11, 8.97, -0.27], "Hf37": [4.59, 4.73, 6.63], "Hf38": [3.15, 7.15, 8.04], "Hf41": [0.57, 6.82, 10.72], "O43": [1.86, 0.16, 9.52], "O46": [3.66, 5.27, 8.28], "O48": [4.48, 8.09, 0.98], "O49": [1.09, 2.99, 8.47], "O51": [6.99, 9.14, 9.69], "O53": [7.17, 1.47, 7.3], "O54": [7.07, 6.8, 5.08], "O56": [0.87, 1.31, 6.2], "O58": [1.43, 8.34, 8.5], "O61": [5.13, 2.91, 7.22], "O62": [5.49, 2.07, 0.49], "O63": [3.01, 10.5, 4.59], "O64": [8.2, 2.9, 4.92], "O65": [6.79, 4.7, 6.64], "O66": [4.38, 0.56, 2.59], "O67": [4.53, 5.53, 4.69], "O70": [1.93, 4.61, 0.19], "O71": [8.43, 10.12, 3.75], "O72": [3.0, 8.98, 6.59], "O74": [4.26, 8.52, 9.07], "O75": [5.63, 9.85, 7.06], "O76": [9.73, 9.71, 1.25], "O77": [7.99, 0.99, 10.48], "O78": [4.77, 1.02, 5.36], "O79": [3.57, 5.32, 2.0], "O81": [4.39, 10.66, 10.91], "O82": [8.81, 3.27, 7.5], "O87": [5.25, 0.99, 8.95], "O92": [1.59, 6.6, 6.28], "O94": [9.09, 0.72, 5.48], "O96": [2.68, 6.94, 10.37], "O97": [2.62, 9.8, 1.55], "O98": [2.96, 1.06, 7.49], "O100": [6.92, 7.39, 8.08], "O101": [4.05, 3.24, 3.32], "O104": [2.67, 3.86, 6.09], "O106": [4.67, 6.94, 6.67], "O107": [9.97, 0.61, 8.27], "O108": [0.91, 8.84, 10.99], "O110": [9.0, 5.48, 3.83], "O111": [5.01, 8.77, 4.62], "In112": [4.16, 9.16, 2.81]}}, {"charge": "0", "unpaired_electrons": 0, "lowest_of_the_charges_tried_at_fermi_levels": "above 1.07 eV and below 5.10 eV", "formation_energy_in_r2scan_ev": 4.57, "bonds_of_the_added_In": "O at 2.04, O at 2.07, O at 2.09, O at 2.13, O at 2.22, O at 2.39 Å", "unpaired_electrons_tried_in_either_method": [0], "starts": {"HSE06": 1, "r²SCAN": 16}, "largest_force_ev_per_angstrom": 0.029, "relaxed_positions_of_atoms_that_moved_over_0.15_angstrom": {"Al4": [7.38, 6.25, 3.37], "Al5": [3.98, 1.31, 1.09], "Al6": [1.2, 0.95, 4.5], "Al8": [5.5, 1.16, 7.13], "Al9": [3.4, 5.52, 11.23], "Al11": [4.85, 4.9, 3.1], "Al13": [8.92, 1.47, 7.06], "Al15": [5.85, 8.76, 8.39], "Al16": [3.48, 0.97, 9.22], "Al17": [7.78, 7.24, 6.6], "Al18": [1.92, 2.54, 7.01], "Al19": [4.39, 10.07, 5.78], "Al22": [5.28, 7.13, 4.95], "Al24": [7.39, 3.19, 2.27], "Al27": [4.91, 1.74, 3.79], "Hf29": [3.13, 8.97, -0.22], "Hf37": [4.59, 4.75, 6.63], "Hf38": [3.14, 7.16, 8.04], "Hf40": [1.3, 2.75, 10.57], "Hf41": [0.57, 6.81, 10.72], "O43": [1.86, 0.15, 9.5], "O45": [2.31, 8.23, 3.75], "O46": [3.64, 5.28, 8.27], "O48": [4.46, 8.17, 1.08], "O49": [1.08, 3.0, 8.48], "O51": [6.97, 9.17, 9.69], "O54": [7.06, 6.82, 5.08], "O56": [0.82, 1.33, 6.22], "O58": [1.42, 8.35, 8.49], "O61": [5.16, 2.95, 7.25], "O62": [5.5, 2.07, 0.5], "O63": [3.09, 10.64, 4.69], "O64": [8.17, 2.9, 4.93], "O65": [6.82, 4.73, 6.65], "O66": [4.4, 0.58, 2.59], "O67": [4.52, 5.54, 4.7], "O70": [1.9, 4.6, 0.17], "O71": [8.41, 10.12, 3.75], "O72": [3.01, 8.98, 6.61], "O74": [4.26, 8.5, 9.1], "O75": [5.58, 9.92, 7.14], "O76": [9.75, 9.67, 1.26], "O78": [4.95, 1.06, 5.39], "O79": [3.58, 5.29, 1.95], "O81": [4.4, 10.67, 10.9], "O82": [8.84, 3.28, 7.49], "O87": [5.25, 1.13, 9.01], "O92": [1.6, 6.62, 6.28], "O94": [9.04, 0.71, 5.5], "O96": [2.69, 6.93, 10.38], "O97": [2.58, 9.85, 1.56], "O98": [2.95, 1.09, 7.48], "O100": [6.93, 7.4, 8.08], "O101": [4.04, 3.26, 3.35], "O104": [2.67, 3.87, 6.09], "O106": [4.68, 6.95, 6.67], "O107": [9.98, 0.59, 8.28], "O108": [0.93, 8.82, 10.99], "O110": [8.98, 5.47, 3.83], "O111": [5.03, 8.81, 4.68], "In112": [4.01, 9.26, 2.96]}}, {"charge": "−1", "unpaired_electrons": 1, "carriers": "on or beside the defect", "formation_energy_in_r2scan_ev": 9.36, "correction_included_in_hse06_ev": -0.02, "bonds_of_the_added_In": "O at 2.04, O at 2.13, O at 2.15, O at 2.16, Al at 2.82 Å", "atoms_with_most_spin": [{"atom": "In112", "spin": 0.42}, {"atom": "Al3", "spin": 0.1, "from_the_added_atom_angstrom": 2.8, "bonds": "O at 1.77, O at 1.77, O at 1.81, O at 1.86, In at 2.82 Å"}], "unpaired_electrons_tried_in_either_method": [1], "starts": {"HSE06": 2, "r²SCAN": 18}, "largest_force_ev_per_angstrom": 0.019, "relaxed_positions_of_atoms_that_moved_over_0.15_angstrom": {"Al12": [7.84, 7.44, 9.88], "Al13": [9.05, 1.55, 7.02], "Al15": [5.7, 8.4, 8.28], "Al16": [3.5, 0.93, 9.18], "Al17": [7.13, 6.43, 7.09], "Al18": [1.74, 2.58, 7.09], "Al19": [4.36, 9.98, 5.93], "Al22": [5.73, 7.32, 4.94], "Al24": [7.37, 3.16, 2.2], "Al26": [9.6, 9.61, 5.02], "Hf28": [1.69, 10.24, 7.48], "Hf29": [3.16, 8.85, -0.3], "Hf38": [2.72, 7.03, 8.13], "O43": [2.02, -0.09, 9.39], "O45": [2.4, 8.39, 3.74], "O46": [3.79, 5.48, 7.66], "O47": [8.9, 2.27, 2.57], "O54": [7.35, 6.44, 5.05], "O56": [0.53, 1.49, 6.34], "O61": [5.23, 2.82, 7.15], "O62": [5.51, 1.97, 0.57], "O63": [2.76, 10.59, 5.36], "O64": [8.03, 2.97, 4.97], "O65": [6.73, 4.73, 6.73], "O71": [8.45, 10.17, 3.7], "O74": [4.12, 8.19, 9.04], "O75": [5.26, 9.99, 7.49], "O76": [9.82, 9.67, 1.26], "O77": [8.03, 0.86, 10.5], "O78": [5.01, 0.88, 5.47], "O80": [7.03, 6.74, 0.28], "O81": [4.48, 10.54, 10.93], "O86": [8.91, 6.23, 7.24], "O87": [5.27, 1.26, 9.07], "O88": [10.57, 4.67, 6.18], "O91": [6.57, 1.89, 3.17], "O94": [9.06, 0.78, 5.43], "O97": [2.74, 9.76, 1.49], "O98": [2.81, 1.26, 7.54], "O99": [10.56, 8.46, 3.83], "O100": [6.64, 6.73, 8.78], "O105": [8.44, 7.54, 2.58], "O106": [5.88, 7.58, 6.7], "O108": [0.97, 8.86, 10.97], "O111": [5.06, 8.9, 4.75], "In112": [4.22, 9.22, 2.92]}}, {"charge": "−2", "unpaired_electrons": 0, "carriers": "on or beside the defect", "lowest_of_the_charges_tried_at_fermi_levels": "above 5.10 eV", "formation_energy_in_r2scan_ev": 13.01, "correction_included_in_hse06_ev": 0.15, "bonds_of_the_added_In": "O at 2.05, O at 2.13, O at 2.21, Al at 2.56 Å", "unpaired_electrons_tried_in_either_method": [0, 2], "starts": {"HSE06": 1, "r²SCAN": 25}, "largest_force_ev_per_angstrom": 0.01, "relaxed_positions_of_atoms_that_moved_over_0.15_angstrom": {"Al5": [4.08, 1.58, 1.56], "Al8": [5.52, 1.21, 7.23], "Al11": [4.97, 5.18, 3.38], "Al12": [7.88, 7.44, 9.85], "Al13": [8.91, 1.51, 7.05], "Al16": [3.47, 0.93, 9.24], "Al17": [7.36, 6.81, 6.77], "Al18": [1.97, 2.53, 6.98], "Al19": [4.36, 10.16, 5.91], "Al22": [5.53, 7.45, 4.82], "Al24": [7.36, 3.18, 2.21], "Al27": [5.09, 2.24, 4.18], "Hf29": [3.17, 8.89, -0.27], "Hf33": [10.12, 4.71, 8.26], "Hf36": [2.15, 3.77, 2.37], "Hf37": [4.75, 4.78, 6.4], "Hf39": [10.2, 7.94, 7.52], "O42": [7.9, 4.01, 0.73], "O43": [1.86, 0.09, 9.46], "O44": [5.88, 7.04, 2.95], "O46": [3.7, 5.48, 7.92], "O47": [8.85, 2.23, 2.58], "O49": [1.14, 3.1, 8.4], "O51": [6.8, 9.1, 9.65], "O53": [7.23, 1.53, 7.46], "O56": [0.75, 1.35, 6.24], "O59": [2.44, 2.05, 1.13], "O61": [5.22, 3.03, 7.26], "O62": [5.46, 2.06, 0.56], "O63": [3.12, 10.88, 4.81], "O64": [8.03, 2.95, 4.95], "O65": [6.87, 4.9, 6.79], "O66": [3.84, 2.65, 2.98], "O67": [4.35, 6.13, 4.8], "O72": [2.9, 8.9, 6.6], "O74": [4.15, 8.29, 8.95], "O75": [5.47, 10.01, 7.34], "O77": [7.93, 0.84, 10.59], "O78": [5.03, 1.1, 5.48], "O80": [6.99, 6.7, 0.18], "O81": [4.43, 10.46, 10.76], "O82": [8.84, 3.33, 7.42], "O85": [3.29, 2.62, 9.78], "O87": [5.25, 1.3, 9.09], "O88": [10.67, 4.59, 6.06], "O90": [10.79, 1.46, 0.45], "O91": [6.5, 1.9, 3.16], "O94": [8.95, 0.71, 5.49], "O97": [2.78, 9.55, 1.55], "O98": [2.94, 1.07, 7.46], "O100": [6.97, 7.12, 8.44], "O101": [5.17, 3.89, 4.64], "O102": [6.62, 4.72, 2.76], "O104": [2.67, 3.83, 6.01], "O106": [5.64, 7.44, 6.6], "O107": [9.93, 0.65, 8.29], "O108": [0.95, 8.88, 10.99], "O109": [10.84, 3.86, 1.37], "O111": [5.07, 9.08, 4.66], "In112": [4.19, 10.04, 3.06]}}]}